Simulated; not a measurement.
{"formula": "CuS2BrO8", "space_group": "C2/m", "property": "relaxed structure and formation energy", "method": {"name": "r²SCAN+rVV10", "program": "dft", "known_error": "On layered crystals in our tests, it missed measured formation enthalpies by 0.08 eV per atom and volumes by 1.9% on average. Its competing phases and elements may have used any of our builds. Put on one zero, their energies agreed within 0.13 meV per atom in nine of ten, but about one magnetic run in fifty ended in another state."}, "notes": ["A learned potential took the relaxation's first steps, and DFT finished it. No distortion of lower symmetry was looked for, except any that an order of spins or orbitals brings, so the crystal may be unstable against one.", "The hull is built from a list of measured and predicted phases of these elements, in the same method. Most of those were relaxed by a learned potential and then loosely by DFT, which in a few left the potential's cell as it was.", "In our tests the cohesive energies of 22 transition metals missed by 0.4 eV per atom on average, and a compound carries its elements' errors in proportion.", "A label such as O1 counts that element's sites, in the structure's order.", "Our list of phases has no other structure of this formula, so none was compared.", "Without a U, r²SCAN+rVV10 can turn an insulating oxide or halide with moments into a metal.", "r²SCAN+rVV10 can give a metal moments that are too large, or that the real one lacks, and can choose the wrong order."], "caution": "Some of these results are doubtful; see the notes after them.", "structure": {"cell": {"a": 9.138, "b": 5.106, "c": 8.051, "beta": 109.51}, "sites": [["Cu", "2a", 0, 0, 0], ["S", "4i", 0.317, 0, 0.801], ["Br", "2c", 0, 0, 0.5], ["O", "4i", 0.2141, 0, 0.9016], ["O", "4i", 0.2284, 0, 0.5983], ["O", "8j", 0.0859, 0.2635, 0.1788]], "relaxed_in": "r²SCAN+rVV10", "before_relaxation": {"source": "a calculated one from the Alexandria database", "space_group": "C2/m", "cell": {"a": 9.635, "b": 5.075, "c": 8.813, "beta": 114.12}, "sites": [["Cu", "2a", 0, 0, 0], ["S", "4i", 0.3186, 0, 0.8039], ["Br", "2c", 0, 0, 0.5], ["O", "4i", 0.2247, 0, 0.8949], ["O", "4i", 0.2295, 0, 0.6118], ["O", "8j", 0.0833, 0.2599, 0.1723]]}}, "values": {"formation_energy_eV_per_atom": -0.96, "energy_above_hull_meV_per_atom": 86, "cohesive_energy_eV_per_atom": 3.84, "band_gap_eV": 0.0, "states_at_fermi_level_per_eV_per_atom": 0.26, "unenhanced_sommerfeld_coefficient_mJ_per_K2_per_mol_of_atoms": 0.62, "density_g_per_cm3": 3.15, "volume_Å3_per_atom": 14.75, "magnetic_order": "ferrimagnetic", "kind_of_order_is_decided_in_this_method": false, "net_moment_μB_per_formula_unit": 0.04, "dimensions_of_bonding": 3, "is_polar": false, "nearest_neighbours_Å": {"S–O": 1.43, "Cu–O": 1.93, "Br–O": 1.97}, "neighbours": {"Cu": "6 O (4 at 1.93 and 2 at 2.34 Å) [CuO₆ octahedron, uneven bonds, angles 86 to 94°]", "S": "4 O (1 at 1.43, 2 at 1.48 and 1 at 1.56 Å)", "Br": "2 O at 1.97 Å (180° apart)", "O1": "1 S at 1.43 Å and 1 Cu at 2.34 Å (S–O–Cu 166°)", "O2": "1 S at 1.56 Å and 1 Br at 1.97 Å (S–O–Br 122°)", "O3": "1 S at 1.48 Å and 1 Cu at 1.93 Å (S–O–Cu 137°)"}, "lowest_mixture_of_other_formulas": [{"formula": "CuS2O7", "space_group": "P-1", "share_of_atoms": 0.833, "formation_energy_eV_per_atom": -1.248, "structure_is_by_analogy": true}, {"formula": "O2", "space_group": "C2/m", "share_of_atoms": 0.083, "formation_energy_eV_per_atom": -0.068, "structure_is_from": "the Materials Project"}, {"formula": "Br2", "share_of_atoms": 0.083}], "energy_above_that_mixture_meV_per_atom": 86}, "notes_on_the_results": {"notes": ["The states at the Fermi level are averaged over about 0.1 eV. Its bands overlap so little that this average may be what gives it most of them, so they and the Sommerfeld coefficient are only rough.", "Another order lies about as low in the rougher runs, and the net moment is small, so the kind of order isn't decided.", "Through its 6 O, Cu shares corners with 6 S. Through its 4 O, S shares corners with 3 Cu. That count leaves out Br.", "The crystal's strongest bonds, judged by their lengths, formed layers before its relaxation, and now form a three-dimensional network. A bond that joins them, Cu–O, has shortened from 2.68 to 2.34 Å.", "The formation energy is relative to fcc Cu, orthorhombic S₈, solid Br₂ and O₂ molecules.", "Any gap is under 0.05 eV, as the valence and conduction bands touch or nearly do. They are at most 0.04 eV apart."]}, "run_times": {"relaxation_and_ground_state": ["The learned potential PET-MAD, first guess at the structure, which DFT may not use (12 atoms): 11 s on 4 vCPUs (Intel Xeon).", "r²SCAN+rVV10 single point, 2 runs (12 atoms): 14 s (160 k-points, light settings) and 28 s (64 k-points, spin-polarised) on 4 vCPUs (Intel Xeon).", "r²SCAN+rVV10 single point, 16 runs (spin-polarised): from 8 s (12 atoms, 160 k-points, light settings) to 69 s (24 atoms, 300 k-points) on 16 vCPUs (Intel Xeon), summing to 5.6 min.", "r²SCAN+rVV10 relaxation, 6 runs: from 19 s (12 atoms, 240 k-points, 7 steps) to 1.8 min (24 atoms, 300 k-points, spin-polarised, 8 steps) on 16 vCPUs (Intel Xeon), summing to 4.7 min.", "r²SCAN+rVV10 single point with band energies, 4 runs (12 atoms, 540 k-points, spin-polarised): from 24 s (bands at 53 k-points) to 31 s (bands at 358 k-points) on 16 vCPUs (Intel Xeon), summing to 1.9 min.", "Together these used 3.3 vCPU-hours."]}}